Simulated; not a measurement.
{"formula": "BaLuCuFeO5", "space_group": "P4mm", "property": "dielectric response", "method": {"name": "r²SCAN+U (U = 2.5 eV on Fe) finite displacements for the vibrations and the Born charges, by forces and Berry phases, and HSE06 perturbation theory for the electronic permittivity, at 0 K, in its magnetic order", "program": "dft", "known_error": "In our tests of this method on magnetic insulators in which HSE06 gave a value, most of them with a U, the electronic permittivity was typically 5% from the measured one (12 crystals, whose mean errors reached 10%), and the static one typically 7% (15, many measured at room temperature, whose mean errors reached 21%)."}, "notes": ["Perturbation theory here doesn't take r²SCAN with spin, so the electronic permittivity is HSE06's, on the same structure.", "The indices and the reflectance, at normal incidence, hold well below the gap and above the vibrations, and the polarisability is by Clausius and Mossotti's relation. A single permittivity is a mean over directions, and the single index and the reflectance follow from the mean electronic permittivity. The principal indices are listed lowest first, and the birefringence is their spread.", "Tensors have x along a and y in the plane of a and b, and a Born tensor is that of the atom at its site's listed position, with a row for each direction of the field. An element's sites are numbered in the structure's order.", "The listed frequencies are harmonic, at Γ and transverse, with each degenerate set given once. Stability away from Γ wasn't calculated.", "The static permittivity is for a cell that keeps its shape, so it leaves out any part from a piezoelectric strain.", "The remaining notes are on the crystal's structure and ground state.", "r²SCAN binds monovalent Cu in oxides too weakly against divalent Cu and the metal, by about 0.1 eV for each Cu atom in our test against measurement. So it makes Cu₂O unstable against CuO and Cu, though the real one is stable.", "r²SCAN+U can choose the wrong magnetic order, or give one to a crystal that really has none."], "caution": "Some of these results are doubtful; see the notes after them.", "structure": {"cell": {"a": 3.834, "c": 7.784}, "sites": [["Ba", "1a", 0, 0, 0], ["Lu", "1a", 0, 0, 0.4647], ["Cu", "1b", 0.5, 0.5, 0.26], ["Fe", "1b", 0.5, 0.5, 0.7043], ["O", "1b", 0.5, 0.5, 0.9424], ["O", "2c", 0.5, 0, 0.2809], ["O", "2c", 0.5, 0, 0.6346]], "relaxed_in": "r²SCAN+U (U = 2.5 eV on Fe)", "starting_structure": "a calculated one from the Materials Project"}, "values": {"static_permittivity": 17.9, "electronic_permittivity": 4.73, "ionic_permittivity": 13.1, "refractive_index": 2.17, "principal_refractive_indices": [2.074, 2.223, 2.223], "birefringence": 0.15, "reflectance_below_the_gap": 0.137, "electronic_polarisability_Å3_per_formula_unit": 15.1, "static_permittivity_tensor": [[17.6, 0, 0], [0, 17.6, 0], [0, 0, 18.3]], "electronic_permittivity_tensor": [[4.94, 0, 0], [0, 4.94, 0], [0, 0, 4.3]], "born_charges_e": [{"site": "Ba", "mean": 2.81, "tensor": [[2.85, 0, 0], [0, 2.85, 0], [0, 0, 2.72]]}, {"site": "Lu", "mean": 3.9, "tensor": [[3.8, 0, 0], [0, 3.8, 0], [0, 0, 4.12]]}, {"site": "Cu", "mean": 1.9, "tensor": [[2.39, 0, 0], [0, 2.39, 0], [0, 0, 0.93]]}, {"site": "Fe", "mean": 3.2, "tensor": [[3.54, 0, 0], [0, 3.54, 0], [0, 0, 2.52]]}, {"site": "O1", "mean": -2.29, "tensor": [[-2.01, 0, 0], [0, -2.01, 0], [0, 0, -2.84]]}, {"site": "O2", "mean": -2.29, "tensor": [[-2.05, 0, 0], [0, -2.93, 0], [0, 0, -1.87]]}, {"site": "O3", "mean": -2.48, "tensor": [[-2.33, 0, 0], [0, -3.25, 0], [0, 0, -1.85]]}], "infrared_active_frequencies_cm-1": [82, 115, 129, 145, 155, 188, 262, 314, 317, 351, 477, 549, 606, 626], "permittivity_that_each_adds": [0.15, 1.94, 0.81, 0.66, 2.5, 0.8, 0.46, 1.12, 3.88, 0.01, 0.02, 0.22, 0.43, 0.13], "other_optical_frequencies_cm-1": [161, 359], "highest_polar_longitudinal_frequency_cm-1": 683}, "ground_state": {"method": "r²SCAN+U", "program": "dft", "energy_above_hull_meV_per_atom": 2, "magnetic_order": "antiferromagnetic"}, "notes_on_the_results": {"notes": ["Of the 13.1 that the ions add to the mean permittivity, 3.88 comes from the vibration at 317 cm⁻¹ (kinetic energy 73% O and 21% Fe), 2.50 from that at 155 cm⁻¹ (43% Fe, 25% Lu and 21% O) and 1.94 from that at 115 cm⁻¹ (67% Ba, 16% Cu and 13% O). The lowest vibration that adds 0.1 or more is at 82 cm⁻¹ (60% Ba and 36% Lu), and adds 0.15. The polar vibrations' mean frequency, weighted by what each adds and taken over inverse squares, is 174 cm⁻¹.", "The lowest optical vibration's kinetic energy is 60% Ba and 36% Lu, and the highest one's 82% O and 17% Fe.", "Where the gap without exact exchange is narrow or closed, as it is here, HSE06's electronic permittivity can be far off.", "Whether it has a gap depends on its magnetic state, since it is a metal in at least one other that was tried.", "For comparison, the crystal was relaxed again and calculated wholly in PBEsol, with a U of 7 eV on Cu and 3.5 eV on Fe. Its volume there is 1.6% smaller. Its gap on the k-mesh is then 0.85 eV. That gives a mean electronic permittivity of 6.58 and a static one of 22.0, with the lowest vibration at 79 cm⁻¹. That relaxation, and any run in PBEsol with phonons or Berry phases, count in this record's times, but not in its values.", "The remaining notes are on the crystal's structure and ground state.", "The crystal has moments on Cu, which has no U, and in our tests on such compounds the gap in r²SCAN+U was typically a third of HSE06's."]}, "run_times": {"this_property": ["r²SCAN+U finite-difference Γ-point phonons with their ground state (18 atoms, 100 k-points, spin-polarised): 3.5 min on 16 vCPUs (AMD EPYC).", "r²SCAN+U single point with Berry-phase polarisation, 22 runs (18 atoms, 7×7×7 k-mesh, spin-polarised): 19 to 90 s each on 16 vCPUs (AMD EPYC), summing to 17 min.", "HSE06 single point (18 atoms, 32 k-points, spin-polarised): 45 s on 16 vCPUs (AMD EPYC).", "HSE06 DFPT permittivity and Born charges with their ground state (18 atoms, 32 k-points, further k-points of its own for the field's response, spin-polarised): 3.0 min on 32 vCPUs (AMD EPYC).", "PBEsol+U single point, 6 runs (18 atoms, spin-polarised): from 11 s (32 k-points, light settings) to 48 s (256 k-points) on 4 vCPUs (AMD EPYC), summing to 2.4 min.", "PBEsol+U search for the lowest filling of the orbitals, 2 runs (18 atoms, 16 k-points, spin-polarised, light settings): 13 to 50 s each on 4 vCPUs (AMD EPYC).", "PBEsol+U relaxation (18 atoms, 100 k-points, spin-polarised, 7 steps): 17 s on 16 vCPUs (AMD EPYC).", "PBEsol+U single point with band energies (18 atoms, 200 k-points, bands at 62 k-points, spin-polarised): 22 s on 16 vCPUs (AMD EPYC).", "PBEsol+U single point with band energies (18 atoms, 200 k-points, bands at 13 k-points, spin-polarised): 37 s on 4 vCPUs (AMD EPYC).", "PBEsol+U DFPT Γ-point phonons, permittivity and Born charges with their ground state (18 atoms, 100 k-points, further k-points of its own for the field's response, spin-polarised): 1.9 min on 16 vCPUs (AMD EPYC).", "Together these used 8.2 vCPU-hours."]}}